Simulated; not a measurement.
{"formula": "Y5Zn2Te2", "space_group": "Cmce", "property": "Bader charges", "method": {"name": "r²SCAN+rVV10, with Bader's analysis of the density", "program": "our DFT code", "known_error": "In our tests on over 100 crystals, our DFT code's and VASP's mean charges of an element differed by 0.01 e in the median, and by about 0.3 e at most, in perchlorates, where our DFT code's match a calculation with all the electrons."}, "notes": ["Sites are numbered by element in the order of the structure's list, and are given only where an element's atoms differ by 0.05 e or more.", "A Bader charge is not an oxidation state: in a salt it's usually smaller, and in an alloy it also counts how the atoms share the space.", "Our own script averages the atoms' charges, and gives any maximum of the density on a bond between two like atoms of a non-metal or metalloid to those atoms.", "Electrons between the atoms, as in an electride, count as an atom's unless the density has a maximum there.", "The values leave out spin–orbit coupling."], "caution": "The crystal's structure or ground state is in some doubt; see the notes after the results.", "structure": {"cell": {"a": 15.362, "b": 7.895, "c": 7.841}, "sites": [["Y", "4a", 0, 0, 0], ["Y", "16g", 0.1266, 0.1672, 0.3345], ["Zn", "8f", 0, 0.1254, 0.6235], ["Te", "8d", 0.2054, 0, 0]], "relaxed_in": "r²SCAN+rVV10", "starting_structure": "a calculated one from the Alexandria database"}, "values": {"mean_charges_e": {"Y": 1.5, "Zn": -2.12, "Te": -1.63}, "charges_of_unlike_sites_e": {"Y1": 1.42, "Y2": 1.52}, "mean_basin_volumes_Å3": {"Y": 18.3, "Zn": 31.9, "Te": 41.2}}, "ground_state": {"method": "r²SCAN+rVV10", "program": "our DFT code", "energy_above_hull_meV_per_atom": 6, "magnetic_order": "ferromagnetic", "kind_of_order_is_decided_in_this_method": false}, "notes_on_the_results": {"notes": ["The remaining notes are on the crystal's structure and ground state.", "The crystal lies 6 meV per atom above another structure of this formula, one built by analogy with a form of Y₅Fe₂Te₂, in space group Cmcm.", "The magnetic order is undecided, since the lowest states are too close to rank with confidence. DFT often gives a metal weak moments that the real one lacks, so this one's may not be real."]}, "run_times": {"this_property": ["Our DFT code, r²SCAN+rVV10 single point with Bader charges (18 atoms, 200 k-points, spin-polarised): 82 s on 16 vCPUs (AMD EPYC)."]}}